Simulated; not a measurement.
{"formula": "ZnMnCl6", "space_group": "P-31m", "property": "relaxed structure and formation energy", "method": {"name": "r²SCAN+U+rVV10 (U = 1.7 eV on Mn)", "program": "dft", "known_error": "On oxides and halides with a U in our tests, it missed measured formation enthalpies by 0.03 eV per atom and volumes by 2% on average. Its competing phases and elements may have used any of our builds. Put on one zero, their energies agreed within 0.13 meV per atom in nine of ten, but about one magnetic run in fifty ended in another state."}, "notes": ["A learned potential took the relaxation's first steps, and DFT finished it. No distortion of lower symmetry was looked for, except any that an order of spins or orbitals brings, so the crystal may be unstable against one.", "The hull is built from a list of measured and predicted phases of these elements, in the same method. Most of those were relaxed by a learned potential and then loosely by DFT, which in a few left the potential's cell as it was.", "The energies of the metals with a U, and of O₂, F₂ and Cl₂, each have a shift that is fitted to measured formation enthalpies.", "The formation energy is relative to hcp Zn, Mn's fitted energy and Cl₂'s fitted energy.", "Its gap is called direct or indirect in the zone of the magnetic cell, which is twice as large as the crystal's primitive cell and folds its bands.", "In our tests on five chlorides and bromides, the gap in r²SCAN with a U was up to 1.5 eV too narrow.", "r²SCAN+U+rVV10 can choose the wrong magnetic order, or give one to a crystal that really has none."], "structure": {"cell": {"a": 6.052, "c": 5.939}, "sites": [["Zn", "1a", 0, 0, 0], ["Mn", "1b", 0, 0, 0.5], ["Cl", "6k", 0.304, 0, 0.269]], "relaxed_in": "r²SCAN+U+rVV10 (U = 1.7 eV on Mn)", "before_relaxation": {"source": "a calculated one from the Alexandria database", "space_group": "C2/m", "cell": {"a": 6.64, "b": 11.695, "c": 6.021, "beta": 92.08}, "sites": [["Zn", "2a", 0, 0, 0], ["Mn", "2c", 0, 0, 0.5], ["Cl", "4i", 0.2777, 0, 0.7381], ["Cl", "8j", 0.139, 0.1365, 0.2789]]}}, "values": {"formation_energy_eV_per_atom": -1.062, "energy_above_hull_meV_per_atom": 70, "band_gap_eV": 1.18, "gap_is_direct": false, "least_direct_gap_eV": 1.22, "density_g_per_cm3": 2.94, "volume_Å3_per_atom": 23.55, "magnetic_order": "antiferromagnetic", "kind_of_order_is_decided_in_this_method": true, "net_moment_μB_per_formula_unit": 0.0, "dimensions_of_bonding": 1, "is_polar": false, "nearest_neighbours_Å": {"Mn–Cl": 2.3, "Zn–Cl": 2.44}, "neighbours": {"Zn": "6 Cl at 2.44 Å [ZnCl₆ octahedron, angles 82 to 98°]", "Mn": "6 Cl at 2.30 Å [MnCl₆ octahedron]", "Cl": "1 Mn at 2.30 Å and 1 Zn at 2.44 Å (Mn–Cl–Zn 78°)"}, "shortest_distances_of_other_pairs_Å": {"Zn–Mn": 2.97}, "lowest_mixture_of_other_formulas": [{"formula": "MnCl3", "space_group": "P-1", "share_of_atoms": 0.5, "formation_energy_eV_per_atom": -1.253, "structure_is_by_analogy": true}, {"formula": "ZnCl2", "space_group": "P4_2/nmc", "share_of_atoms": 0.281, "formation_energy_eV_per_atom": -1.349, "structure_is_from": "the Materials Project"}, {"formula": "ZnCl6", "space_group": "P-1", "share_of_atoms": 0.219, "formation_energy_eV_per_atom": -0.579, "structure_is_from": "OQMD"}], "energy_above_that_mixture_meV_per_atom": 70}, "notes_on_the_results": {"notes": ["The crystal's relaxation began in space group C2/m with 8 atoms in the primitive cell, and ended within 0.03 Å of the higher symmetry of space group P-31m.", "Through its 6 Cl, Zn shares faces with 2 Mn. Through its 6 Cl, Mn shares faces with 2 Zn.", "The strongest bonds, judged by their lengths, form chains, and the shortest contact between those is Cl–Cl at 3.63 Å.", "Another structure of this formula, one built by analogy with a form of FeHfCl₆, in space group P-31c, lies 48 meV per atom below the crystal. That structure has a formation energy of −1.110 eV per atom and 22.8 Å³ per atom, and is listed with 16 atoms in its primitive cell. On its own mesh of k-points, that structure's gap is 1.2 eV in r²SCAN+U+rVV10 (a full calculation may find another magnetic order, and a gap that differs by about 1 eV).", "Occupations of the d shells' natural orbitals, out of 1 for each spin, with U = 1.7 eV on Mn: Mn, majority 1.00 × 3, 0.64 × 2 and minority 0.32 × 2, 0.10 × 2, 0.08."]}, "run_times": {"relaxation_and_ground_state": ["The learned potential PET-OMat, first guess at the structure, which DFT may not use (8 atoms): 10 s on 4 vCPUs (AMD EPYC).", "r²SCAN+U+rVV10 single point, 9 runs (spin-polarised): from 8 s (8 atoms, 32 k-points, light settings) to 14 s (16 atoms, 16 k-points, light settings) on 4 vCPUs (Intel Xeon), summing to 1.8 min.", "r²SCAN+U+rVV10 single point, 3 runs (16 atoms, spin-polarised, light settings): from 8 s (45 k-points) to 12 s (48 k-points) on 16 vCPUs (Intel Xeon), summing to 31 s.", "r²SCAN+U+rVV10 relaxation, 6 runs (spin-polarised): from 6 s (8 atoms, 60 k-points, 2 steps) to 28 s (16 atoms, 30 k-points, 7 steps) on 16 vCPUs (Intel Xeon), summing to 93 s.", "r²SCAN+U+rVV10 single point with band energies, 3 runs (16 atoms, 96 k-points, spin-polarised): from 20 s (bands at 47 k-points) to 29 s (bands at 51 k-points) on 16 vCPUs, summing to 75 s.", "Together these used 61 vCPU-minutes."]}}